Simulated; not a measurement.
{"formula": "Ca2MgSi2O7", "space_group": "P-42_1m", "property": "the electronic and static permittivities, Born charges and optical vibrations at Γ", "method": {"name": "the dielectric response, starting from the crystal as relaxed in revPBE+D3", "program": "our DFT code", "run_in": "revPBE+D3", "as_run": ["Our DFT code calculated the response to a field and the vibrations at Γ by perturbation theory in revPBE+D3, for the relaxed crystal."], "by_quantity": ["birefringence: revPBE+D3, of the electrons alone, at long wavelengths; in size", "refractive index: revPBE+D3, of the electrons alone, at long wavelengths"], "in_general": "Perturbation theory gives the electronic permittivity and, except in most magnets, the Born charges. Where it can't take the ground state's functional, another stands in. Harmonic vibrations give the ions' part. Against measurements, r²SCAN's electronic permittivity was typically 5% off (HSE06's 2%), at worst 31% high or 66% low, and the top frequency 3%. Across 120 crystals, r²SCAN's static permittivity was typically 4% off below 20, and 21% above. Our DFT code gives the electrons' response and force constants. A repeat uses VASP. Our own scripts take slopes where runs give only forces or Berry phases, impose symmetry and sum rules, find the modes, and apply Gonze and Lee's formulas."}, "notes": ["Our DFT code calculated the response to a field and the vibrations at Γ by perturbation theory in revPBE+D3, for the relaxed crystal."], "structure": {"cell": {"a": 7.836, "c": 5.002}, "sites": [["Ca", "4e", 0.1682, 0.6682, 0.4956], ["Mg", "2a", 0, 0, 0], ["Si", "4e", 0.3582, 0.8582, 0.0693], ["O", "2c", 0, 0.5, 0.8128], ["O", "4e", 0.3573, 0.8573, 0.7471], ["O", "8f", 0.0821, 0.1835, 0.7778]], "relaxed_in": "revPBE+D3", "starting_structure": "a calculated one from the Materials Project"}, "values": {"electronic_permittivity": 2.89, "static_permittivity": 11.2, "refractive_index": 1.699, "birefringence": 0.012, "lowest_optical_vibration_at_Γ_in_cm⁻¹": 55, "highest_vibration_at_Γ_without_the_longitudinal_shift_in_cm⁻¹": 994, "highest_vibration_at_Γ_with_the_longitudinal_shift_in_cm⁻¹": 1065}, "notes_on_the_results": {"notes": ["Electronic permittivity ε∞, with the ions held: 2.87 in the plane of a and b and 2.92 along c, with a mean of 2.89. Well below the gap and above the vibrations, the mean gives a refractive index of 1.699, and the birefringence is 0.012, with the higher index for a field along c.", "Born charges in e, as means over directions: Ca +2.44 (principal values +2.12, +2.42 and +2.78), Mg +1.94 (principal values +1.60, +2.10 and +2.10), Si +2.77, O1 −1.90 (principal values −2.83, −1.56 and −1.31), O2 −1.75 (principal values −2.24, −1.60 and −1.40), O3 −1.74 (principal values −2.01, −1.70 and −1.52).", "Static permittivity, with the ions free and the cell held: 13.0 in the plane of a and b and 7.58 along c, with a mean of 11.2. Of the 8.31 that the ions add to the mean, 4.27 comes from the vibration at 123 cm⁻¹ (kinetic energy 50% Ca and 40% O) and 0.68 from that at 180 cm⁻¹ (56% Ca and 39% O). The lowest vibration that adds 0.1 or more is at 68 cm⁻¹ (56% O and 28% Ca), and adds 0.34. The polar vibrations' mean frequency, weighted by what each adds and taken over inverse squares, is 141 cm⁻¹.", "Optical vibrations at Γ, without the longitudinal shift, run from 55 to 994 cm⁻¹, and number 69. The lowest one's kinetic energy is 49% Ca and 47% O, and the highest one's 73% O and 26% Si. With the field that a long polar wave brings, the highest frequency in any direction is 1065 cm⁻¹, and that vibration's kinetic energy is 52% O and 48% Si."]}, "run_times": {"this_calculation": ["Our DFT code, revPBE+D3 DFPT Γ-point phonons, permittivity and Born charges with their ground state (24 atoms, 45 k-points): 4.7 min on 16 vCPUs (AMD EPYC)."]}}